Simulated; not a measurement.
{"formula": "FeRuTe4", "space_group": "P2/m", "property": "infrared spectrum", "method": {"name": "r²SCAN, from the harmonic vibrations at Γ and the Born charges", "program": "dft", "known_error": "In our tests of r²SCAN on 200 measured infrared and Raman lines of 41 crystals, half of the frequencies were within 1.6% and nine in ten within 7%, soft ones worst, but no intensity was compared with a measurement."}, "notes": ["By symmetry, the optical modes are 4Ag + 2Bg, seen in Raman spectra alone; and 3Au + 6Bu, seen in infrared spectra alone.", "Only a few kinds of bond are examined in naming a mode's motion, so it may also stretch others.", "The lines are at their harmonic, transverse frequencies. Stability away from Γ wasn't calculated. Intensities are areas, averaged over directions and for a mole of the formula as it's written. A relative one has the largest as 100, and is null where symmetry forbids the line. Brackets give the direction of the field that is absorbed. Only the main shares of the kinetic energy are given.", "The values leave out spin–orbit coupling."], "caution": "Some of these results are doubtful; see the notes after them.", "structure": {"cell": {"a": 5.299, "b": 3.96, "c": 6.347, "beta": 90.15}, "sites": [["Fe", "1a", 0, 0, 0], ["Ru", "1h", 0.5, 0.5, 0.5], ["Te", "2m", 0.2161, 0, 0.3603], ["Te", "2n", 0.2732, 0.5, 0.8695]], "relaxed_in": "r²SCAN", "starting_structure": "a calculated one from the Open Quantum Materials Database"}, "values": {"infrared_active_lines": 9, "strongest_line_cm-1": 261, "its_intensity_km_per_mol": 778, "total_intensity_km_per_mol": 2668, "highest_polar_longitudinal_frequency_cm-1": 293, "lines": [{"frequency_cm-1": 110, "symmetry": "Au (∥ b)", "relative_intensity": 0, "raman_active": false, "kinetic_energy": "Te 72%, Ru 17%"}, {"frequency_cm-1": 123, "symmetry": "Bu (⊥ b)", "relative_intensity": 7, "raman_active": false, "kinetic_energy": "Te 91%"}, {"frequency_cm-1": 130, "symmetry": "Bg", "relative_intensity": null, "raman_active": true, "kinetic_energy": "Te 100%"}, {"frequency_cm-1": 148, "symmetry": "Bg", "relative_intensity": null, "raman_active": true, "kinetic_energy": "Te 100%"}, {"frequency_cm-1": 149, "symmetry": "Ag", "relative_intensity": null, "raman_active": true, "kinetic_energy": "Te 100%"}, {"frequency_cm-1": 154, "symmetry": "Bu (⊥ b)", "relative_intensity": 16, "raman_active": false, "kinetic_energy": "Te 91%"}, {"frequency_cm-1": 169, "symmetry": "Ag", "relative_intensity": null, "raman_active": true, "kinetic_energy": "Te 100%"}, {"frequency_cm-1": 184, "symmetry": "Ag", "relative_intensity": null, "raman_active": true, "kinetic_energy": "Te 100%"}, {"frequency_cm-1": 199, "symmetry": "Bu (⊥ b)", "relative_intensity": 29, "raman_active": false, "kinetic_energy": "Ru 69%, Te 22%", "motion": "stretches Ru–Te"}, {"frequency_cm-1": 204, "symmetry": "Ag", "relative_intensity": null, "raman_active": true, "kinetic_energy": "Te 100%"}, {"frequency_cm-1": 210, "symmetry": "Bu (⊥ b)", "relative_intensity": 38, "raman_active": false, "kinetic_energy": "Ru 63%, Fe 28%", "motion": "stretches Ru–Te"}, {"frequency_cm-1": 219, "symmetry": "Au (∥ b)", "relative_intensity": 0, "raman_active": false, "kinetic_energy": "Ru 44%, Te 30%, Fe 26%", "motion": "stretches Ru–Te"}, {"frequency_cm-1": 239, "symmetry": "Bu (⊥ b)", "relative_intensity": 85, "raman_active": false, "kinetic_energy": "Fe 63%, Ru 20%, Te 17%", "motion": "stretches Fe–Te"}, {"frequency_cm-1": 251, "symmetry": "Au (∥ b)", "relative_intensity": 68, "raman_active": false, "kinetic_energy": "Fe 55%, Ru 23%, Te 21%", "motion": "stretches Fe–Te"}, {"frequency_cm-1": 261, "symmetry": "Bu (⊥ b)", "relative_intensity": 100, "raman_active": false, "kinetic_energy": "Fe 80%, Te 16%", "motion": "stretches Fe–Te"}]}, "ground_state": {"method": "r²SCAN", "program": "dft", "energy_above_hull_meV_per_atom": 20, "magnetic_order": "none"}, "notes_on_the_results": {"notes": ["The second strongest line, at 239 cm⁻¹, is 85% as strong as the strongest, so a small error could make them change places.", "The Born charges, as means over directions and each element's atoms, are −4.97 for Fe, −4.97 for Ru and 2.48 for Te. A line's dipole needn't follow from the mean Born charges, since their principal values run from −5.95 to −3.89 for Fe, from −6.13 to −3.95 for Ru and from 1.93 to 3.26 for Te.", "The remaining notes are on the crystal's structure and ground state.", "In r²SCAN, a gap as narrow as this crystal's is often half the real one, or less."]}, "run_times": {"this_property": ["r²SCAN DFPT Γ-point phonons, permittivity and Born charges with their ground state (6 atoms, 160 k-points, 936-point k-mesh for the density and further k-points of its own for the field's response): 2.6 min on 16 vCPUs (Intel Xeon)."]}}